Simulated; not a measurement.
{"formula": "Li2CdI4", "space_group": "I-4", "property": "band gap", "method": {"name": "HSE06, without phonons or spin–orbit coupling, but for the values that name the coupling", "program": "dft", "known_error": "In our tests on 31 oxides and halides of Zn, Cd, Ga, In, Ge, Sn or Sb, HSE06's gap was nearly always narrower than the measured one, by 0.55 eV on average."}, "notes": ["The change that spin–orbit coupling makes to the gap is from HSE06 made self-consistent with it."], "values": {"band_gap_eV": 3.96, "gap_type": "direct", "valence_top_at": "Γ", "conduction_bottom_at": "Γ", "least_direct_gap_eV": 3.96, "band_gap_with_spin_orbit_eV": 3.61, "least_direct_gap_with_spin_orbit_eV": 3.61}, "structure": {"cell": {"a": 6.277, "c": 12.663}, "sites": [["Li", "2a", 0, 0, 0], ["Li", "2c", 0, 0.5, 0.25], ["Cd", "2b", 0, 0, 0.5], ["I", "8g", 0.2365, 0.2555, 0.8683]], "relaxed_in": "r²SCAN+rVV10", "starting_structure": "a calculated one from the Open Quantum Materials Database"}, "ground_state": {"method": "r²SCAN+rVV10", "program": "dft", "energy_above_hull_meV_per_atom": 18, "band_gap_eV": 3.41, "band_gap_with_spin_orbit_eV": 3.09, "magnetic_order": "none"}, "run_times": {"this_property": ["HSE06 single point with band energies (7 atoms, 3×3×3 k-mesh, bands at 6 k-points): 25 s on 16 vCPUs (Intel Xeon).", "HSE06 single point (7 atoms, 16 k-points): 11 s on 16 vCPUs (Intel Xeon).", "HSE06+SOC single point (7 atoms, 16 k-points): 44 s on 16 vCPUs (Intel Xeon).", "Together these used 21 vCPU-minutes."]}}